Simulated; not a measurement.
{"formula": "Y2HfCo9", "space_group": "R-3m", "property": "magnetic moments under pressure", "method": {"name": "r²SCAN, from cells of slightly less and more volume with the shape and atoms relaxed, at 0 K", "program": "dft", "known_error": "In our tests of r²SCAN on three strongly magnetic metals, the net moment's fall with pressure was within 12% of the measured one in two of them, but three times too small in YFe₂, and in 29 crystals whose d ln m/d ln V was 1 or more, another meta-GGA found no magnetic order in half, and typically differed by a factor of two in the rest."}, "notes": ["The values leave out spin–orbit coupling.", "The remaining notes are on the crystal's structure and ground state.", "r²SCAN puts the magnetic metals Cr, Fe and Co too low in energy beside many of their compounds, so one that has been made can seem unstable, most of all where that element is among its competing phases.", "r²SCAN can give a metal moments that are too large, or that the real one lacks, and can choose the wrong order."], "caution": "Some of these results are doubtful; see the notes after them.", "structure": {"cell": {"a": 4.899, "c": 24.362}, "sites": [["Y", "6c", 0, 0, 0.1407], ["Hf", "3a", 0, 0, 0], ["Co", "3b", 0, 0, 0.5], ["Co", "6c", 0, 0, 0.3294], ["Co", "18h", 0.1711, 0.8289, 0.2537]], "relaxed_in": "r²SCAN", "starting_structure": "a calculated one from the Alexandria database"}, "values": {"log_moment_slope_with_log_volume": 1.11, "hydrostatic_bulk_modulus_GPa": 133}, "ground_state": {"method": "r²SCAN", "program": "dft", "energy_above_hull_meV_per_atom": 99, "magnetic_order": "ferromagnetic"}, "notes_on_the_results": {"notes": ["With 2% less and more volume (steps of 0.02 in ln V), and the shape and atoms relaxed, in the same magnetic order, the pressure changes by +2.78 and −2.53 GPa, which is a bulk modulus of 133 GPa. Each 1% of volume changes a by 0.36% and c by 0.28%.", "The integral of the spin density's size, which is 1.52 μB per atom, changes by −2.29% when squeezed and by +2.15% when stretched, so d ln m/d ln V is 1.11. The net moment changes by −0.279 and +0.258 μB per formula unit.", "Its elastic constants didn't settle whether the structure is mechanically stable, and these results are for it with its symmetry kept."]}, "run_times": {"this_property": ["r²SCAN relaxation in a fixed cell, 7 runs (12 atoms, 500 k-points, spin-polarised): from 13 s (2 steps) to 82 s (4 steps) on 16 vCPUs, summing to 5.9 min."]}}